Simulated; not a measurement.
{"title": "CH₂CH(CH₃)₂* → H* + CH₂C(CH₃)₂(g), at the two atoms of one dimer (Si–CH₂CH(CH₃)₂ and Si–H) on otherwise H-covered Si(001)-2×1", "sort": "β-hydride elimination", "process": "epitaxy on Si from the vapour, or its doping, pretreatment or contamination", "equation": "CH₂CH(CH₃)₂* → H* + CH₂C(CH₃)₂(g)", "surface": "H-covered Si(001)-2×1: rows of dimers, eight to a cell. Each dangling bond bears H, except at the reacting site. The site is the two atoms of one dimer (Si and Si), of which the first bears CH₂CH(CH₃)₂ and the second H. In the equation, * marks a group on the surface.", "series": [{"series": "β-hydride elimination, as the reaction changes (crystal: Si; face: (001)-2×1; cover of the other sites: H; site: the two atoms of one dimer; other atom's group: H)", "what_changes": "the reaction", "here": "CH₂CH(CH₃)₂* → H* + CH₂C(CH₃)₂(g), at the two atoms of one dimer (Si–CH₂CH(CH₃)₂ and Si–H)"}, {"series": "β-hydride elimination, as the cover of the other sites changes (reaction: CH₂CH(CH₃)₂* → H* + CH₂C(CH₃)₂(g); crystal: Si; face: (001)-2×1; other atom's group: H; at the two atoms of one dimer (Si–CH₂CH(CH₃)₂ and Si–H))", "what_changes": "the cover of the other sites", "here": "H"}, {"series": "β-hydride elimination, as the crystal changes (reaction: CH₂CH(CH₃)₂* → H* + CH₂C(CH₃)₂(g); face: (001)-2×1; cover of the other sites: H; site: the two atoms of one dimer; other atom's group: H)", "what_changes": "the crystal", "here": "Si, at the two atoms of one dimer (Si–CH₂CH(CH₃)₂ and Si–H)"}, {"series": "β-hydride elimination, as the top layers change (reaction: CH₂CH(CH₃)₂* → H* + CH₂C(CH₃)₂(g); crystal: Si; face: (001)-2×1; cover of the other sites: H; site: the two atoms of one dimer; other atom's group: H)", "what_changes": "the top layers", "here": "the crystal's own, at the two atoms of one dimer (Si–CH₂CH(CH₃)₂ and Si–H)"}], "method": {"slab": "The slab has 7 atomic layers, and was built at the bulk's r²SCAN+rVV10 lattice constants. Its lowest two layers are held, as is the underside's ending of H. The top's reconstruction and cover were chosen, and weren't tested against others. For this record DFT relaxed all but the 64 held atoms of the slab's 172 (Si₁₁₂C₄H₅₆), in a periodic cell of 15.37 by 15.37 Å at 90° (2.36 nm²) that is 27.5 Å high. Any DFT that went into making the slab beforehand, as for its lattice constants, was done in our DFT code, another plane-wave PAW code.", "dft": "Plane-wave PAW DFT in VASP 6.6.1, with a cutoff of 500 eV, the single k-point (0.25, 0.25), Gaussian smearing of 0.02 eV and a dipole correction. Each gas is one molecule in a box, at the same cutoff. The PAW datasets are VASP's C_GW_new, H_GW and Si, whose projectors are applied in real space on slabs. Structures were converged on r²SCAN+rVV10's own forces, to 0.03 eV/Å unless a doubt says otherwise, by our optimiser, in which a learned potential only chooses the next point. Each energy is then a single point from a fresh start, with its total moment held at a whole number. Where a closed shell on a slab had orbitals that polarise easily, or a narrow gap, a start with opposed moments was tried too, and a triplet if that won, if the gap was narrow or, in r²SCAN+rVV10, if one atom had filled and empty levels close together. A molecule with a small gap was tried at other total moments. Other methods began from r²SCAN+rVV10's moments, and on a slab kept an open shell's total. The lowest state is given, and that search can miss a lower one. The values in HSE06-D3(BJ), rev-vdW-DF2 and RPBE are such single points on r²SCAN+rVV10's structures, and not those methods' own minima or saddles. RPBE has no dispersion term, so can put a state that dispersion binds, as it does a large adsorbed molecule, far too high. Short launches in RPBE start each run, seed its spins, and print the charges of r²SCAN+rVV10's orbitals, which they then hold still. Their energies and forces, of which VASP can warn, aren't used.", "search": "Paths were searched with the potential PET-MAD (PET-MAD-S 1.6, learned from r²SCAN without spin), with D3(BJ) added. From 1 choice of reacting atoms it relaxed 106 poses with the bonds half made, tried to climb from 12 of them to saddles, and drove the bonds from 10 other starts, and found 8 paths, repeats included. One of the lowest paths was then tried in DFT. Each saddle has a negative curvature in DFT, and was followed down on both sides. A lower path, or another reaction altogether, may exist.", "clusters": "A value “on a cluster” is the slab's in HSE06-D3(BJ), plus the named method's less HSE06-D3(BJ)'s on C4H18Si4, which is cut from each structure around the reacting atoms, with H on its 8 cut bonds. A gas is its own cluster. Those runs are PySCF's, all-electron and scalar-relativistic (X2C), with density fitting and no counterpoise correction. The functionals are in x2c-TZVPPall with added diffuse functions, and the VV10 and rVV10 terms are evaluated on densities that were converged without them. CCSD(T) is on restricted Hartree–Fock orbitals in x2c-TZVPPall, with a frozen core, and without the empty natural orbitals that MP2 and HSE06 hardly fill. MP2 adds those orbitals and the step to x2c-QZVPPall with diffuse functions, without extrapolating. Whatever the cluster leaves out, such as most of a molecule's binding by dispersion, stays the hybrid's. As a test of the cut, the change from r²SCAN+rVV10 to HSE06-D3(BJ) in the barrier differs by 0.02 eV between cluster and slab, or 1% of that value. In six other cases, ωB97M-V's values on a cluster lay a mean 0.07 eV (6%) from its values on the whole slab in our DFT code, mostly binding more, and 0.19 eV (25%) for one adsorption.", "zero_point_terms": "They are harmonic, from the vibrations of 18 atoms at and around the reacting bonds, with all the others held. Each is for r²SCAN+rVV10's own states, and needn't suit a method whose value is between others. DFT's are from central differences of 0.03 Å, which soften the turning of an X–H, so that a free H₂'s or HF's reads up to about 200i cm⁻¹. "}, "known_errors": ["Too few measurements were found to check this sort of step. Against 2 barriers to ethylene's leaving from ethyl groups on Si(001), with and without Ge, with zero-point terms added and the lowest of our mechanisms for each, r²SCAN+rVV10 was off by 0.06 eV on average (3% of their mean size), and too high in 1. On the same structures the error was 0.17 eV (9%) in HSE06-D3(BJ), 0.16 eV (8%) in rev-vdW-DF2, 0.59 eV (31%) in RPBE. Both references rest on desorption peaks with an assumed prefactor, and are uncertain by about 15%. These checks, and any counts of repeated searches, are from calculations in our DFT code, another code. On our DFT code's structures for 81 cases, VASP's barriers and energies differed from that code's by a mean 0.016 eV in r²SCAN+rVV10 (1.4% of their mean size), by 0.009 eV or less in HSE06-D3(BJ) and RPBE (under 1%), and by 0.031 eV in rev-vdW-DF2 (3%). In the 38 quickest of 64 cases that were repeated whole, r²SCAN+rVV10's values differed by a median 0.013 eV (1%). But three of those searches ended with another path or site, and had values up to fourfold, or 1.5 eV, apart.", "In 94 random steps of this kind, a second search with two to four times the tries found a path more than 0.1 eV lower, or one with no barrier, in 6, where barriers averaged 1.0 eV. Six slower ones hadn't ended, and neither search can find a mechanism that wasn't among its routes.", "In our DFT code, a finer k-mesh moved barriers and reaction energies by under 0.01 eV on average (under 1%), and by 0.17 eV at most.", "Energies are electronic ones, extrapolated to no smearing, with no zero-point, thermal or entropy terms and no spin–orbit coupling. They hold for this slab and coverage, and the slab's size wasn't varied for this case."], "reacting_bonds": {"site_and_mechanism": "the group's β H atom goes to the Si atom that bore the alkyl", "bonds_to_form": ["H170–Si11"], "bonds_to_break": ["C161–H170", "Si11–C160"], "bonds_free_to_break_or_stay": ["Si11–C161"]}, "outcome": "One saddle was found on the path.", "values": [{"quantity": "barrier", "definition": "The energy of the saddle less that of the surface before the step. The path itself starts 0.06 eV above the latter, and no barrier between those two was calculated.", "eV": {"r²SCAN+rVV10": 2.89, "CCSD(T) on a cluster": 3.17, "HSE06-D3(BJ)": 2.98, "rev-vdW-DF2": 2.74, "RPBE": 2.9, "ωB97M-V on a cluster": 3.1}, "agreement": "The slab's 3 methods with dispersion span 0.24 eV, or 8% of r²SCAN+rVV10's value.", "zero_point_term_to_add_eV": {"r²SCAN+rVV10": -0.17}}, {"quantity": "reverse barrier", "definition": "The energy of the saddle less that of the path's end.", "eV": {"r²SCAN+rVV10": 1.6, "CCSD(T) on a cluster": 1.92, "HSE06-D3(BJ)": 1.63, "rev-vdW-DF2": 1.54, "RPBE": 2.24, "ωB97M-V on a cluster": 1.81}, "agreement": "The slab's 3 methods with dispersion span 0.09 eV, or 6% of r²SCAN+rVV10's value.", "zero_point_term_to_add_eV": {"r²SCAN+rVV10": -0.01}}, {"quantity": "reaction energy", "definition": "The energy of the products apart less that of the surface before the step. It's negative where the step releases energy. The surface after was relaxed from this path's end, and may not be in its lowest form.", "eV": {"r²SCAN+rVV10": 1.48, "CCSD(T) on a cluster": 1.48, "HSE06-D3(BJ)": 1.6, "rev-vdW-DF2": 1.41, "RPBE": 0.58, "ωB97M-V on a cluster": 1.51}, "agreement": "The slab's 3 methods with dispersion agree on the sign, and span 0.19 eV, or 13% of r²SCAN+rVV10's value. RPBE, without dispersion, has the same sign as r²SCAN+rVV10.", "zero_point_term_to_add_eV": {"r²SCAN+rVV10": -0.17}}, {"quantity": "reaction energy before anything leaves", "definition": "The energy of the path's end less that of the surface before the step.", "eV": {"r²SCAN+rVV10": 1.29, "CCSD(T) on a cluster": 1.25, "HSE06-D3(BJ)": 1.35, "rev-vdW-DF2": 1.2, "RPBE": 0.66, "ωB97M-V on a cluster": 1.28}, "agreement": "The slab's 3 methods with dispersion agree on the sign, and span 0.15 eV, or 12% of r²SCAN+rVV10's value. RPBE, without dispersion, has the same sign as r²SCAN+rVV10.", "zero_point_term_to_add_eV": {"r²SCAN+rVV10": -0.16}}, {"quantity": "desorption energy of what leaves", "definition": "The energy of the products apart less that of the path's end. It includes the surface's relaxation afterwards, and no barrier to it was searched for.", "eV": {"r²SCAN+rVV10": 0.19, "CCSD(T) on a cluster": 0.23, "HSE06-D3(BJ)": 0.25, "rev-vdW-DF2": 0.21, "RPBE": -0.08, "ωB97M-V on a cluster": 0.23}, "agreement": "The slab's 3 methods with dispersion agree on the sign, and span 0.06 eV, or 32% of r²SCAN+rVV10's value. RPBE, without dispersion, has the opposite sign to r²SCAN+rVV10.", "zero_point_term_to_add_eV": {"r²SCAN+rVV10": -0.01}}], "rate_constants": {"about": "log₁₀ of rates in s⁻¹ over one saddle at one site, by harmonic transition-state theory. Each takes its method's energies, and r²SCAN+rVV10's quantum vibrations of the atoms that the zero-point terms cover, with those under 50 cm⁻¹ raised to that. The spread is that of the methods with dispersion. It isn't the whole error, since tunnelling, other paths, anharmonic motion and the other atoms' entropy are left out. None is given where a barrier is too low for the theory, or from a molecule that the method binds by under 3kT. They haven't been checked against measurements, and aren't rates of growth or etching.", "tables": [{"of": "From the surface before the step over the saddle.", "rates": [{"celsius": 400, "log10_per_second": {"r²SCAN+rVV10": -7.4, "CCSD(T) on a cluster": -9.5, "HSE06-D3(BJ)": -8.0, "rev-vdW-DF2": -6.2, "RPBE": -7.5, "ωB97M-V on a cluster": -8.9}, "spread_in_decades": 3.3}, {"celsius": 600, "log10_per_second": {"r²SCAN+rVV10": -2.6, "CCSD(T) on a cluster": -4.2, "HSE06-D3(BJ)": -3.1, "rev-vdW-DF2": -1.7, "RPBE": -2.7, "ωB97M-V on a cluster": -3.8}, "spread_in_decades": 2.5}, {"celsius": 800, "log10_per_second": {"r²SCAN+rVV10": 0.4, "CCSD(T) on a cluster": -0.9, "HSE06-D3(BJ)": 0.0, "rev-vdW-DF2": 1.1, "RPBE": 0.4, "ωB97M-V on a cluster": -0.6}, "spread_in_decades": 2.0}, {"celsius": 1000, "log10_per_second": {"r²SCAN+rVV10": 2.5, "CCSD(T) on a cluster": 1.4, "HSE06-D3(BJ)": 2.1, "rev-vdW-DF2": 3.1, "RPBE": 2.4, "ωB97M-V on a cluster": 1.7}, "spread_in_decades": 1.7}]}, {"of": "Backwards from the path's end over the saddle. The molecule can desorb instead, so this doesn't rank gases by how readily they react.", "rates": [{"celsius": 400, "log10_per_second": {"r²SCAN+rVV10": -1.0, "CCSD(T) on a cluster": -3.4, "HSE06-D3(BJ)": -1.2, "rev-vdW-DF2": -0.5, "RPBE": null, "ωB97M-V on a cluster": -2.6}, "spread_in_decades": 2.9}, {"celsius": 600, "log10_per_second": {"r²SCAN+rVV10": null, "CCSD(T) on a cluster": null, "HSE06-D3(BJ)": 1.5, "rev-vdW-DF2": null, "RPBE": null, "ωB97M-V on a cluster": null}}]}]}, "notes": ["HSE06-D3(BJ)'s exact exchange is on VASP's coarser grid (PRECFOCK = Fast). "], "states": {"about": "All of these are r²SCAN+rVV10's, unless a key names another method. An atom's number is its place in the cell, and a bonded neighbour is any atom within about 1.3 times the sum of the covalent radii, which at a saddle can be a mere contact. Energies count from the surface before the step, with any arriving gas far away. An imaginary wavenumber is from DFT's curvature along a direction that the optimiser's model gave, so its size is roughly a lower limit. Stiff vibrations are the harmonic ones above 1300 cm⁻¹, of the atoms around the reacting bonds alone. A slab's gap and edges are those of the whole thin slab at its k-points, surface states and underside included, so they aren't the material's own. Those points omit Γ, so they can overstate even the slab's gap, and serve only to compare states. Where a molecule has no bound empty level, its LUMO is a state of its box. The dipole is the whole cell's, and is positive where its positive end is on top. Bader's charges are left out where their basins were doubtful, and on a slab with covalent bonds between like atoms, where their signs can mislead. Hirshfeld's are on another scale, and are usually several times smaller. ", "in_order": [{"state": "the surface before the step", "is": "a minimum", "energy_eV": 0.0, "lengths_Å": {"H170–Si11": 2.95, "C161–H170": 1.1, "Si11–C160": 1.9, "Si11–C161": 2.93}, "bonded_neighbours_Å": {"Si11": "C160 1.90, Si27 2.36, Si23 2.37, Si12 2.41", "C160": "H172 1.10, H171 1.10, C161 1.54, Si11 1.90", "C161": "H170 1.10, C166 1.52, C162 1.53, C160 1.54", "H170": "C161 1.10"}, "hirshfeld_charges_e": {"Si11": 0.12, "C160": -0.15, "C161": -0.02, "H170": 0.02}, "gap_eV": {"r²SCAN+rVV10": 1.97, "HSE06-D3(BJ)": 2.41}, "band_edges_from_the_vacuum_eV": {"r²SCAN+rVV10": {"highest_filled": -5.26, "lowest_empty": -3.29}, "HSE06-D3(BJ)": {"highest_filled": -5.51, "lowest_empty": -3.1}}, "dipole_e_Å": 0.37}, {"state": "the path's start", "is": "a minimum", "energy_eV": 0.06, "lengths_Å": {"H170–Si11": 2.76, "C161–H170": 1.1, "Si11–C160": 1.89, "Si11–C161": 2.89}}, {"state": "the saddle", "is": "a saddle", "energy_eV": 2.89, "lengths_Å": {"H170–Si11": 1.59, "C161–H170": 2.03, "Si11–C160": 2.07, "Si11–C161": 2.49}, "angles_deg": {"C161–H170–Si11": 86, "C160–Si11–H170": 89, "C161–Si11–H170": 54}, "imaginary_wavenumber_per_cm": 363, "bonded_neighbours_Å": {"Si11": "H170 1.59, C160 2.07, Si27 2.35, Si23 2.35, Si12 2.74", "C160": "H172 1.09, H171 1.09, C161 1.40, Si11 2.07", "C161": "C160 1.40, C162 1.48, C166 1.48", "H170": "Si11 1.59"}, "hirshfeld_charges_e": {"Si11": 0.11, "C160": -0.12, "C161": 0.12, "H170": -0.11}, "gap_eV": {"r²SCAN+rVV10": 1.11, "HSE06-D3(BJ)": 1.56}, "dipole_e_Å": 0.85}, {"state": "the path's end", "is": "a minimum", "energy_eV": 1.29, "lengths_Å": {"H170–Si11": 1.49, "C161–H170": 2.99, "Si11–C160": 4.48, "Si11–C161": 4.18}, "bonded_neighbours_Å": {"Si11": "H170 1.49, Si27 2.35, Si23 2.35, Si12 2.41", "C160": "H172 1.09, H171 1.09, C161 1.33", "C161": "C160 1.33, C166 1.50, C162 1.50", "H170": "Si11 1.49"}, "hirshfeld_charges_e": {"Si11": 0.07, "C160": -0.12, "C161": 0.02, "H170": -0.07}, "gap_eV": {"r²SCAN+rVV10": 1.97, "HSE06-D3(BJ)": 2.41}, "dipole_e_Å": 0.26}, {"state": "the surface after the step", "is": "a minimum", "lengths_Å": {"H170–Si11": 1.49}, "stiff_vibrations_per_cm": [2153, 2159], "bonded_neighbours_Å": {"Si11": "H170 1.49, Si27 2.36, Si23 2.36, Si12 2.41", "H170": "Si11 1.49"}, "hirshfeld_charges_e": {"Si11": 0.07, "H170": -0.07}, "gap_eV": {"r²SCAN+rVV10": 1.98, "HSE06-D3(BJ)": 2.41}, "band_edges_from_the_vacuum_eV": {"r²SCAN+rVV10": {"highest_filled": -5.38, "lowest_empty": -3.4}, "HSE06-D3(BJ)": {"highest_filled": -5.63, "lowest_empty": -3.22}}, "dipole_e_Å": 0.21}, {"state": "the leaving gas", "is": "a molecule of C₄H₈", "bonded_neighbours_Å": {"C160": "H172 1.09, H171 1.09, C161 1.33", "C161": "C160 1.33, C162 1.50, C166 1.50"}, "hirshfeld_charges_e": {"C160": -0.12, "C161": 0.02}, "homo_lumo_gap_eV": {"r²SCAN+rVV10": 5.78, "HSE06-D3(BJ)": 6.16}}]}, "structures": {"about": "Positions in Å of the reacting groups and the atoms that hold them, with the vacuum along +z. The slab is periodic in its plane, so two bonded atoms may be printed a cell apart. The minima and saddles are r²SCAN+rVV10's.", "the path's start": "Si11 8.45 7.69 15.02; Si12 10.85 7.69 14.95; Si23 7.80 5.78 13.78; Si27 7.80 9.59 13.78; C160 7.89 7.70 16.82; C161 6.35 7.70 17.00; C162 5.89 6.43 17.72; H163 4.80 6.40 17.82; H164 6.20 5.53 17.17; H165 6.33 6.38 18.72; C166 5.89 8.95 17.73; H167 4.80 8.98 17.84; H168 6.33 8.99 18.73; H169 6.20 9.86 17.19; H170 5.87 7.70 16.01; H171 8.34 6.83 17.31; H172 8.34 8.58 17.30", "the saddle": "Si11 8.00 7.69 15.03; Si12 10.73 7.69 14.98; Si23 7.79 5.73 13.75; Si27 7.79 9.65 13.75; C160 8.29 7.69 17.08; C161 6.91 7.69 17.26; C162 6.17 6.42 17.48; H163 5.17 6.45 17.05; H164 6.72 5.56 17.10; H165 6.07 6.29 18.57; C166 6.18 8.97 17.48; H167 5.17 8.94 17.06; H168 6.07 9.09 18.57; H169 6.73 9.83 17.11; H170 6.43 7.69 15.29; H171 8.84 6.77 17.27; H172 8.84 8.61 17.27", "the path's end": "Si11 8.41 7.69 14.97; Si12 10.82 7.69 14.98; Si23 7.80 5.77 13.76; Si27 7.80 9.61 13.76; C160 10.36 7.61 19.01; C161 9.03 7.59 19.10; C162 8.25 6.32 19.12; H163 7.50 6.30 18.31; H164 8.89 5.44 19.01; H165 7.68 6.22 20.06; C166 8.22 8.85 19.21; H167 7.47 8.90 18.41; H168 7.66 8.88 20.15; H169 8.85 9.74 19.16; H170 7.86 7.69 16.36; H171 10.93 6.69 18.94; H172 10.91 8.55 19.00"}, "run_times": ["relaxations with the learned potential PET-MAD and D3(BJ) (172 atoms): 138 s on 8 vCPUs (AMD EPYC).", "search for the step's paths with the learned potential PET-MAD and D3(BJ) (172 atoms): 3,182 s on 16 vCPUs (Intel Xeon).", "single points of a molecule or a capped cluster in HSE06-D3(BJ), ωB97M-V, r²SCAN+rVV10, in a triple-zeta basis, in PySCF, 5 runs (12 to 26 atoms): 46 to 219 s each on 8 vCPUs (Intel Xeon).", "CCSD(T) of a molecule or a capped cluster in a triple-zeta basis, with MP2 in a quadruple-zeta one, in PySCF, 3 runs (26 atoms): 485 to 701 s each on 16 vCPUs (AMD EPYC, Intel Xeon).", "CCSD(T) of a molecule or a capped cluster in a triple-zeta basis, with MP2 in a quadruple-zeta one, in PySCF, 2 runs (12 to 14 atoms): 32 to 59 s each on 8 vCPUs (Intel Xeon)."]}